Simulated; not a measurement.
{"fragment": "(CH3)2NNH2", "formula": "C2H8N2", "covered_by": "NH*, 8 in the cell, or 7.9 a nm²", "face": "Rh(111)", "about": "Part of a network of reactions for the thermal atomic layer deposition of Rh on itself. The slab was cut from the crystal at rev-vdW-DF2's lattice (a = 3.811 Å), and is 6.6 Å thick, with its lowest 50% of atoms held. In rev-vdW-DF2's tests of this slab with Cl, CO and an adatom, a finer k-mesh than the energies' moved an energy of adsorption by up to 0.01 eV (0.6%), a wider cell (where the site was the same) by 0.04 eV (2.1%), and more held layers by 0.06 eV (3.0%), where the percentages are of those energies' mean size. The clean slab has no moment in rev-vdW-DF2, but r²SCAN+rVV10 has a magnetic state that is 3 meV an atom lower, which isn't used.", "method": "Plane-wave PAW DFT in our DFT code. rev-vdW-DF2 made the structures and vibrations, from starts that learned potentials proposed, and r²SCAN+rVV10, optB88-vdW and RPBE are single points on those structures. optB88-vdW is close kin to rev-vdW-DF2, so their agreement shows little. RPBE has no dispersion, so it binds large fragments too weakly, to the slab and to each other. A star marks what is adsorbed. Energies are electronic, with no zero-point energy unless they say so. PET-MAD ran with D3 dispersion. The slab is Rh64, with its lowest 32 atoms held, in a cell of 1.01 nm² by 25 Å, with a dipole correction. Its k-mesh is 2×2 shifted for structures and 3×3 shifted for energies, which are extrapolated from a Gaussian smearing of 0.2 eV. Each energy had a search for lower electronic states. rev-vdW-DF2's also tested for a magnet, and the other methods have spin only where it found one. In a bond or a structure the slab's atoms are marked (s) and the layer's (l), and z is from the slab's highest atom under the layer alone. Atoms count as bonded within 1.22 times the sum of their covalent radii plus 0.1 Å, and hollows of different stacking aren't told apart. Wavenumbers are with the slab held still, so by the reduced mass the stretch of a bond to one of its atoms is too low, by up to about half where that atom is much the lighter. The layer is held still too, so the stretch of a heavy atom's bond to one of its light atoms can be several times too low. The layer's copies are spectators, and whatever the equation names is added to them. Every structure has that same count, which stay whole on the slab but are arranged anew, and its energy is taken against the layer alone, as its own search arranged it, which needn't be the lowest way. What is added can squeeze the spectators into the rest of a small cell, which can cost more than on a wide face at this coverage. Only a metal atom that is added, bare or in a complex, may bond to spectators, and not if one of its ligands is their like. Any other bond to one counts as another species, and so as another step. Whether such a layer would form, or last at a process's temperature, isn't tested here.", "the_layer_alone_in_rev-vdW-DF2": {"copies_by_their_bonds": {"N to 3 Rh": 8}}, "known_errors": ["Against 9 binding energies of H, O and small molecules on Ru, Rh and Ir, derived from measurements, the mean absolute error was 0.33 eV (29% of the mean size) in rev-vdW-DF2, 0.49 (43%) in r²SCAN+rVV10, 0.33 (29%) in optB88-vdW and 0.29 (25%) in RPBE. In rev-vdW-DF2, all of them were too strong. RPBE's error is mostly that of NH₃ and two alkanes, which it binds too weakly or not at all. In rev-vdW-DF2, 7 differences between them of over 0.2 eV (0.61 on average) were 25% off, and 100% had the right sign. So rev-vdW-DF2 missed our pass mark (0.2 eV and 25%, with differences under 50% off and 85% right in sign). Trends between faces are barely tested. No measured case had a halogen, a precursor or a large ligand, or was on Mo or a compound.", "That check is of clean faces. Among spectators only two values were checked, water's binding among O on Ru and CO's barrier to burning among O on Rh (with 0.44 of a layer, against the measured 0.5), and the mean absolute error was 0.18 eV (20% of the mean size) in rev-vdW-DF2, 0.33 (37%) in r²SCAN+rVV10, 0.18 (21%) in optB88-vdW and 0.27 (30%) in RPBE. These are too few for a pass.", "A lower arrangement may exist. A fragment that is no step's reactant has seldom had such a start.", "Of 161 random states and tops on covered faces, a search twice as long from another seed found one lower by over 0.1 eV for 29 (18%), by 1.12 eV at most, and only a higher one for 25. It found one for 1 of the 2 that had none.", "In 14 random cases with no spin in the narrower cells, VASP's r²SCAN+rVV10 gave the saddles' heights over their two ends within 0.008 eV of this program's on average (1.0% of their mean size), and 0.04 eV at worst."], "search": "The learned potential PET-MAD relaxed 72 starts, and then 32 changes to the lowest. One more had DFT's state on the clean face, held while the spectators settled. Some were set aside, as it bonded to a spectator (2 starts); two spectators came within bonding distance (1 start). Another learned potential relaxed the lowest again. DFT relaxed 6 of the proposed structures.", "reaction": "(CH3)2NNH2(g) → (CH3)2NNH2*", "its_energy_eV": {"covered": {"rev-vdW-DF2": -0.66, "r²SCAN+rVV10": -0.75, "optB88-vdW": -0.75, "RPBE": 0.04, "range": "0.79 eV, 144% of their mean size (0.09 eV without RPBE)", "signs": "differ, but only by RPBE's"}, "clean": {"rev-vdW-DF2": -1.7, "r²SCAN+rVV10": -1.99, "optB88-vdW": -1.72, "RPBE": -0.36}}, "rise_from_the_clean_face_eV": {"rev-vdW-DF2": 1.05, "r²SCAN+rVV10": 1.24, "optB88-vdW": 0.98, "RPBE": 0.4, "range": "0.84 eV, 92% of their mean size (0.26 eV without RPBE)", "signs": "agree"}, "in_rev-vdW-DF2": {"bonded": "it lies clear of the slab", "bonded_on_the_clean_face": "N to 1 Rh (×2)", "bonds_to_the_slab_Å": "none, and the nearest contact is 2.80 Å", "own_bonds_Å": {"C1–N5": 1.45, "N5–C6": 1.46, "N5–N10": 1.43}, "bader_charge_e": 0.01, "bader_charges_e": {"C1": 0.35, "N5": -0.65, "C6": 0.3, "N10": -0.67}, "work_function_eV": {"the_layer_alone": 2.96, "with_it": 2.83}, "wavenumbers_cm-1": "47 51 85 93 105 118 261 296 380 412 428 495 802 939 1002 1052 1079 1132 1197 1236 1312 1384 1407 1426 1432 1441 1454 1601 2809 2831 2960 2986 3002 3040 3173 3268", "to_the_nearest_spectators_Å": ["N5–H(l) 1.98", "N10–H(l) 2.52", "H12–N(l) 2.68"], "structure_Å": "C1 0.00 0.00 5.18; H2 -0.30 -1.05 5.14; H3 1.06 0.07 5.47; H4 -0.61 0.52 5.95; N5 -0.17 0.59 3.86; C6 0.25 1.99 3.82; H7 0.18 2.35 2.78; H8 -0.38 2.62 4.48; H9 1.29 2.07 4.15; N10 -1.54 0.40 3.45; H11 -2.14 1.10 3.94; H12 -1.59 0.61 2.44; H(l) 0.69 -0.01 2.18; H(l) -1.95 -1.74 2.19; N(l) -1.97 2.94 1.17"}, "notes": ["(CH3)2NNH2* is bound differently on the clean face (N to 1 Rh (×2)), so the two faces' values are of unlike states."], "run_times": ["a search for a fragment's layers with the learned potential PET-MAD (104 atoms): 1,187 s on 16 vCPUs (AMD EPYC).", "anneals by molecular dynamics, and relaxations with a learned potential, and not DFT (80 atoms): 91 s on one shared H100.", "relaxations with a learned potential, and not DFT, 2 runs (80 to 92 atoms): 1 to 2 s each on one shared H100.", "rev-vdW-DF2 relaxation of a slab in our DFT code, 10 runs (80 to 92 atoms): 41 to 450 s each on 16 vCPUs (AMD EPYC, Intel Xeon).", "rev-vdW-DF2 single point on a slab in our DFT code, with a search for lower electronic states, 4 runs (80 to 92 atoms): 19 to 759 s each on 16 vCPUs (AMD EPYC, Intel Xeon).", "a search for a fragment's poses with the learned potential PET-MAD (76 atoms): 372 s on 16 vCPUs (AMD EPYC).", "a search for a fragment's poses among spectators with the learned potential PET-MAD (92 atoms): 327 s on 16 vCPUs (AMD EPYC).", "a search for spectators' places around a held fragment with the learned potential PET-MAD (92 atoms): 50 s on 16 vCPUs (AMD EPYC).", "r²SCAN+rVV10 single point on a slab in our DFT code, with a search for lower electronic states, 2 runs (80 to 92 atoms): 146 to 155 s each on 16 vCPUs (AMD EPYC).", "optB88-vdW single point on a slab in our DFT code, with a search for lower electronic states, 2 runs (80 to 92 atoms): 44 to 80 s each on 16 vCPUs (AMD EPYC, Intel Xeon).", "RPBE single point on a slab in our DFT code, with a search for lower electronic states, 2 runs (80 to 92 atoms): 35 to 128 s each on 16 vCPUs (AMD EPYC, Intel Xeon).", "rev-vdW-DF2 force constants of an adsorbate by finite differences in our DFT code, 2 runs (92 atoms): 654 to 869 s each on 16 vCPUs (AMD EPYC)."]}